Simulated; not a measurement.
{"formula": "Cu2AuZn", "space_group": "Pmm2", "property": "plasma frequency and Fermi velocity", "method": {"name": "r²SCAN", "program": "The DFT code and BoltzTraP2 26.3.1", "known_error": "In our tests on 28 metals, its plasma frequencies missed the measured ones by 13% in the median and were mostly too high, most of all in the magnets Fe and FeSn, at 1.7 and 2.6 times the measured."}, "notes": ["BoltzTraP2 interpolated the bands from 1500 irreducible k-points. The sums over the Fermi surface are at 300 K, without spin–orbit coupling. The plasma frequency is Drude's, unscreened. All electrons are taken to have one mean free path λ, which isn't calculated. Correlations that make electrons heavier are left out."], "values": {"plasma_frequency_eV": 8.32, "rms_fermi_velocity_1e5_m_per_s": 11.4, "resistivity_times_mean_free_path_1e-16_ohm_m2": 8.3, "lowest_plasma_frequency_eV": 8.27, "highest_plasma_frequency_eV": 8.38, "resistivity_times_mean_free_path_along_best_axis_1e-16_ohm_m2": 7.95, "resistivity_times_mean_free_path_along_worst_axis_1e-16_ohm_m2": 8.52}, "structure": {"cell": {"a": 2.792, "b": 3.492, "c": 5.56}, "sites": [["Cu", "1a", 0, 0, 0], ["Cu", "1d", 0.5, 0.5, 0.2185], ["Au", "1a", 0, 0, 0.491], ["Zn", "1d", 0.5, 0.5, 0.7675]], "relaxed_in": "r²SCAN", "starting_structure": "a calculated one from the Alexandria database"}, "ground_state": {"method": "r²SCAN", "program": "dft", "energy_above_hull_meV_per_atom": 29, "magnetic_order": "none"}, "notes_on_the_results": {"notes": ["The plasma frequency is 8.38 eV along c, 8.30 along b and 8.27 along a, with a root mean square of 8.32. On their own k-mesh, these sums have 0.28 states per eV and atom at the Fermi level.", "The resistivity times λ is 7.95 × 10⁻¹⁶ Ω m² along a, 8.44 along c and 8.52 along b, with a harmonic mean of 8.30.", "The remaining notes are on the crystal's structure and ground state.", "The crystal lies 29 meV per atom above another structure of this formula, one from Alexandria in space group P4/mmm."]}, "run_times": {"this_property": ["r²SCAN single point with band energies, 4 runs (4 atoms, 800 k-points): from 20 s (bands at 230 k-points) to 29 s (bands at 600 k-points) on 4 vCPUs (Intel Xeon), summing to 1.7 min.", "r²SCAN single point with band energies (4 atoms, 800 k-points, bands at 1,500 k-points): 15 s on 16 vCPUs (Intel Xeon).", "BoltzTraP2, band interpolation and Boltzmann transport, 3 runs (4 atoms, 4 bands): from 9 s (230 irreducible k-points) to 16 s (1,500 irreducible k-points) on 4 vCPUs (AMD EPYC), summing to 37 s.", "Together these used 13 vCPU-minutes."]}}